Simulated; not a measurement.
{"material": "amorphous In₂O₃ on monolayer MoS₂", "family": "amorphous insulators on monolayer channels", "design": {"channel": "MoS2", "host": "In", "guest": null, "share": 0.1, "nitrogen": 0}, "what": "one periodic stack of amorphous In₂O₃ and monolayer MoS₂, with two interfaces", "formula": "In52Mo12H8O82S24", "method": "A stack is periodic, with one perfect trigonal prismatic sheet of 12 formula units between the two faces of a film of the insulator. The film was melted and quenched alone by the learned potential PET-MAD, with every mass set to 25 u, and four hydrogens on each face, which extra anions balance (two H₂O in an oxide). Restraints kept it within 21 Å, the anions apart, and each hydrogen on an anion near its face. That potential, with D3's dispersion, laid the sheet on the film and set the stack's height. Then r²SCAN+rVV10 relaxed its atoms for up to about eight steps at Γ, and r²SCAN at one other k-point lined up the sheet and the film's middle by the potentials at their atoms. The insulator's edges are medians over 6 cells of the glass alone, which PET-MAD quenched and r²SCAN relaxed. They are from PBE0 with 1/ε∞ of exact exchange, in one snapshot of PET-MAD's zero-point and 300 K vibrations. The sheet is cut from the 2H crystal, as r²SCAN+rVV10 relaxes that. Its edges are the free sheet's in HSE06, each moved as spin–orbit coupling moves r²SCAN's. The code is our DFT code, but for the crystal, the spin–orbit shifts and the glass's ε∞, which are VASP's.", "check_against_measurements": {"summary": "This method failed its check, against 20 barriers for holes by photoemission on MoS₂ and WS₂ of one or more layers. A change of insulator was 1.31 eV off (root mean square), where 0.5 was allowed and predicting no change gives 1.28. The values were 1.0 eV off, and the worst, one each of TiO₂ and ZnO, 2.5 eV. Three changes of channel on silica were 0.95 eV off, against 0.57. Six conduction edges by internal photoemission were from 0.4 eV too low to 1.4 eV too high. These figures are from before hydrogen was tethered to the anions in the melt. The channel's gap, which the barrier for electrons subtracts, is unchecked, as are the density, the permittivity and the bonds.", "properties": {}}, "caveats": ["The barriers rest on the dipoles of the film's faces, which the potential and the assumed amount of hydrogen set, and the standard errors leave that out. The potential feels no long-range field, and nothing keeps a film unpolarised. So a stack's barriers are for the film's middle, between faces whose own can differ by 2 eV. An insulator that is grown on a sheet may meet it quite differently, and its screening of the sheet's gap isn't included.", "A stack has a gap if r²SCAN gives it over 0.3 eV at its one k-point. The others are averaged in, and the mean is unsound if they are the majority.", "By our own rule, a cell is partly crystallised if its cations' strongest Bragg peak is over half a perfect crystal's. Glassy ones have 0.15 to 0.4 of it, and some lie between.", "The hybrid's gaps of these glasses can miss those of real films by about 2 eV either way. Silica's is 9.9 eV against a measured 8.9 (Afanas'ev and Stesmans, 2000).", "The quick quench leaves defects in some films, such as molecules of water, or silicon with under four anions."], "this_stack": {"electron_barrier_ev": -1.066, "hole_barrier_ev": 1.331, "r2scan_gap_at_one_k_point_ev": 1.239}, "mean_of_all_stacks": {"electron_barrier_ev": -0.743, "hole_barrier_ev": 1.008, "percent_with_a_gap": 100.0}, "partly_crystallised": false, "strongest_bragg_peak_of_the_cations": 0.286, "closest_pair_across_without_hydrogen": {"atoms": "S–O", "angstrom": 2.6}, "hydrogens_on_no_anion": 0, "oxygens_with_two_or_more_hydrogens": 0, "quench_ps": 15.0, "structure_from_learned_potential": {"lattice_angstrom": [[11.0, 0.0, 0.0], [-5.5, 9.526, 0.0], [0.0, 0.0, 25.244]], "sites_fractional": [["Mo", 0.1772, 0.6663, 0.0594], ["S", 0.8438, 0.3357, 0.9995], ["S", 0.8443, 0.3351, 0.1231], ["Mo", 0.3425, 0.9991, 0.06], ["S", 0.0099, 0.6682, 0.9997], ["S", 0.0138, 0.6683, 0.1219], ["Mo", 0.178, 0.1678, 0.0616], ["S", 0.8432, 0.8342, 0.0008], ["S", 0.8463, 0.8374, 0.1242], ["Mo", 0.3438, 0.501, 0.0619], ["S", 0.0112, 0.1681, 0.9999], ["S", 0.0105, 0.1691, 0.1225], ["Mo", 0.5098, 0.8341, 0.0608], ["S", 0.178, 0.4987, 0.9989], ["S", 0.1766, 0.5025, 0.1225], ["Mo", 0.5111, 0.3363, 0.0616], ["S", 0.1758, 0.0009, 0.9993], ["S", 0.1795, 0.0011, 0.1227], ["Mo", 0.678, 0.6696, 0.0633], ["S", 0.3449, 0.3356, 0.0004], ["S", 0.3443, 0.3345, 0.1236], ["Mo", 0.8442, 0.0014, 0.0616], ["S", 0.5115, 0.667, 0.0004], ["S", 0.5092, 0.6696, 0.1238], ["Mo", 0.6786, 0.1683, 0.0612], ["S", 0.3442, 0.8342, 0.998], ["S", 0.3405, 0.8315, 0.1207], ["Mo", 0.8446, 0.5018, 0.0617], ["S", 0.5122, 0.1689, 0.0002], ["S", 0.5097, 0.167, 0.1219], ["Mo", 0.0112, 0.8351, 0.0617], ["S", 0.6782, 0.5051, 0.0018], ["S", 0.6782, 0.5014, 0.1241], ["Mo", 0.0107, 0.3353, 0.061], ["S", 0.6784, 0.0017, 0.9996], ["S", 0.6765, 0.0014, 0.1226], ["O", 0.7276, 0.433, 0.5231], ["In", 0.8871, 0.5599, 0.7209], ["O", 0.0285, 0.435, 0.4882], ["O", 0.4552, 0.1095, 0.7222], ["In", 0.1317, 0.4531, 0.8507], ["In", 0.5927, 0.6694, 0.779], ["In", 0.2774, 0.7712, 0.3263], ["O", 0.8214, 0.2643, 0.6207], ["O", 0.9258, 0.8707, 0.3184], ["In", 0.5658, 0.4571, 0.3084], ["O", 0.6561, 0.8177, 0.5599], ["In", 0.83, 0.0692, 0.59], ["In", 0.8558, 0.3591, 0.5466], ["O", 0.5412, 0.6344, 0.8634], ["O", 0.1086, 0.7097, 0.4787], ["O", 0.8383, 0.0327, 0.4121], ["O", 0.9132, 0.6405, 0.7962], ["In", 0.3399, 0.3159, 0.4139], ["O", 0.8611, 0.6579, 0.8975], ["In", 0.6339, 0.1885, 0.6637], ["In", 0.244, 0.8521, 0.8521], ["O", 0.935, 0.0035, 0.5355], ["O", 0.6875, 0.3863, 0.6988], ["O", 0.6483, 0.2287, 0.8154], ["O", 0.0634, 0.2043, 0.3241], ["O", 0.2607, 0.6145, 0.3799], ["In", 0.7842, 0.2923, 0.3382], ["O", 0.558, 0.5392, 0.5877], ["O", 0.814, 0.9225, 0.6539], ["O", 0.4777, 0.9689, 0.5161], ["O", 0.8926, 0.7215, 0.6749], ["O", 0.3988, 0.5094, 0.4495], ["In", 0.07, 0.7461, 0.6192], ["O", 0.6034, 0.4875, 0.7975], ["O", 0.8848, 0.3049, 0.2632], ["O", 0.2337, 0.0931, 0.3829], ["In", 0.0625, 0.5625, 0.4152], ["O", 0.9586, 0.0013, 0.8851], ["In", 0.1865, 0.9032, 0.4302], ["O", 0.4571, 0.9729, 0.8667], ["O", 0.9413, 0.6892, 0.2295], ["In", 0.3423, 0.0155, 0.5603], ["O", 0.8019, 0.844, 0.7824], ["O", 0.2597, 0.7997, 0.5791], ["O", 0.4631, 0.9693, 0.2059], ["O", 0.6608, 0.6537, 0.3559], ["In", 0.5216, 0.627, 0.5108], ["In", 0.9242, 0.9024, 0.7156], ["O", 0.5199, 0.8133, 0.7649], ["O", 0.652, 0.616, 0.246], ["In", 0.7109, 0.7987, 0.2923], ["In", 0.0194, 0.0454, 0.3767], ["O", 0.0431, 0.2406, 0.797], ["O", 0.7723, 0.9838, 0.2511], ["In", 0.2416, 0.9502, 0.7142], ["In", 0.443, 0.4072, 0.8674], ["In", 0.3994, 0.112, 0.3331], ["O", 0.8136, 0.1649, 0.5176], ["In", 0.4144, 0.5449, 0.6431], ["In", 0.1731, 0.4265, 0.3181], ["O", 0.1539, 0.5895, 0.2808], ["O", 0.3621, 0.3428, 0.6871], ["In", 0.5292, 0.0128, 0.7842], ["In", 0.1813, 0.6105, 0.533], ["O", 0.1225, 0.2208, 0.4431], ["O", 0.5712, 0.813, 0.4469], ["In", 0.891, 0.6628, 0.4939], ["O", 0.2685, 0.9327, 0.2832], ["In", 0.7797, 0.4703, 0.8445], ["O", 0.306, 0.8586, 0.7735], ["O", 0.232, 0.3612, 0.887], ["O", 0.7115, 0.6712, 0.4784], ["In", 0.8554, 0.253, 0.7824], ["O", 0.1286, 0.9422, 0.8325], ["In", 0.5208, 0.176, 0.8886], ["In", 0.4763, 0.8395, 0.5793], ["In", 0.9145, 0.8122, 0.841], ["O", 0.2868, 0.2608, 0.5711], ["In", 0.5033, 0.3209, 0.7421], ["O", 0.2111, 0.0047, 0.5019], ["In", 0.0694, 0.8911, 0.2552], ["O", 0.0871, 0.7377, 0.3679], ["O", 0.3589, 0.6117, 0.5601], ["O", 0.3398, 0.1859, 0.8953], ["O", 0.9586, 0.4162, 0.7272], ["In", 0.5588, 0.996, 0.4404], ["In", 0.9516, 0.5202, 0.2556], ["O", 0.1724, 0.6558, 0.8854], ["In", 0.9288, 0.2348, 0.4454], ["O", 0.6213, 0.0049, 0.6275], ["In", 0.5913, 0.9868, 0.2651], ["O", 0.4399, 0.2608, 0.2687], ["O", 0.522, 0.3182, 0.3741], ["O", 0.3797, 0.9419, 0.3917], ["O", 0.4196, 0.7455, 0.6594], ["O", 0.2024, 0.9786, 0.6314], ["O", 0.9202, 0.3882, 0.8494], ["In", 0.1592, 0.151, 0.8525], ["In", 0.6483, 0.3578, 0.443], ["O", 0.6009, 0.662, 0.6925], ["O", 0.5935, 0.1264, 0.3173], ["O", 0.6178, 0.3897, 0.8993], ["O", 0.1286, 0.7219, 0.6969], ["In", 0.7479, 0.722, 0.614], ["O", 0.0303, 0.202, 0.6323], ["O", 0.4553, 0.2861, 0.4793], ["O", 0.2229, 0.4812, 0.6837], ["In", 0.8706, 0.6861, 0.3668], ["In", 0.1385, 0.1407, 0.5152], ["In", 0.7927, 0.8877, 0.4737], ["O", 0.7089, 0.0924, 0.7322], ["In", 0.6239, 0.8812, 0.6915], ["O", 0.1277, 0.0578, 0.7219], ["In", 0.5123, 0.3458, 0.5576], ["In", 0.9786, 0.1628, 0.2482], ["O", 0.4998, 0.1855, 0.6023], ["O", 0.0268, 0.5284, 0.5944], ["O", 0.7082, 0.2088, 0.4212], ["O", 0.9124, 0.7279, 0.5703], ["In", 0.0211, 0.3823, 0.6527], ["O", 0.1603, 0.3638, 0.2324], ["O", 0.2767, 0.5435, 0.7885], ["O", 0.372, 0.4497, 0.3406], ["O", 0.8462, 0.5339, 0.4246], ["In", 0.1981, 0.1684, 0.6436], ["O", 0.5141, 0.7998, 0.3138], ["O", 0.9618, 0.8539, 0.4308], ["O", 0.3302, 0.2798, 0.7957], ["O", 0.9814, 0.3706, 0.3761], ["In", 0.2874, 0.681, 0.7282], ["O", 0.0768, 0.0564, 0.218], ["O", 0.7888, 0.4846, 0.3153], ["In", 0.4711, 0.6535, 0.3859], ["In", 0.2208, 0.3503, 0.748], ["H", 0.3821, 0.9637, 0.2241], ["H", 0.2319, 0.3439, 0.2208], ["H", 0.7421, 0.6265, 0.2341], ["H", 0.3549, 0.2453, 0.2515], ["H", 0.4859, 0.674, 0.8763], ["H", 0.7909, 0.6444, 0.9234], ["H", 0.8886, 0.029, 0.8877], ["H", 0.0985, 0.6359, 0.9106]]}, "structure_after_r2scan": {"lattice_angstrom": [[11.0, 0.0, 0.0], [-5.5, 9.526, 0.0], [0.0, 0.0, 25.244]], "sites_fractional": [["Mo", 0.1836, 0.6668, 0.0587], ["S", 0.85, 0.3359, 0.9989], ["S", 0.8511, 0.3354, 0.1231], ["Mo", 0.3489, 0.9997, 0.0597], ["S", 0.016, 0.6683, 0.999], ["S", 0.0202, 0.6678, 0.1218], ["Mo", 0.1841, 0.1681, 0.0611], ["S", 0.8492, 0.8348, 0.0007], ["S", 0.8529, 0.8372, 0.1247], ["Mo", 0.3499, 0.5014, 0.0614], ["S", 0.0169, 0.1678, 0.9993], ["S", 0.0174, 0.1698, 0.1229], ["Mo", 0.516, 0.8353, 0.0608], ["S", 0.1842, 0.4992, 0.9981], ["S", 0.1827, 0.5028, 0.1222], ["Mo", 0.5173, 0.3364, 0.0613], ["S", 0.1814, 0.0007, 0.9986], ["S", 0.1855, 0.0015, 0.1228], ["Mo", 0.6843, 0.6699, 0.0634], ["S", 0.3514, 0.3362, 0.9996], ["S", 0.3501, 0.3347, 0.1235], ["Mo", 0.8505, 0.002, 0.0618], ["S", 0.5183, 0.6682, 0.0002], ["S", 0.5149, 0.6695, 0.1239], ["Mo", 0.6843, 0.1685, 0.0611], ["S", 0.3508, 0.8345, 0.9973], ["S", 0.3458, 0.8315, 0.1208], ["Mo", 0.8504, 0.502, 0.0613], ["S", 0.5182, 0.1689, 0.9995], ["S", 0.5154, 0.1671, 0.122], ["Mo", 0.0174, 0.8353, 0.0615], ["S", 0.684, 0.5056, 0.0016], ["S", 0.6844, 0.5012, 0.1244], ["Mo", 0.017, 0.3353, 0.0605], ["S", 0.6847, 0.0019, 0.9992], ["S", 0.6823, 0.0017, 0.123], ["O", 0.7259, 0.433, 0.5232], ["In", 0.8863, 0.5601, 0.7206], ["O", 0.0259, 0.4338, 0.4885], ["O", 0.4524, 0.1091, 0.7221], ["In", 0.1299, 0.4522, 0.8511], ["In", 0.5875, 0.6677, 0.7796], ["In", 0.2789, 0.7726, 0.327], ["O", 0.8181, 0.2617, 0.6204], ["O", 0.9263, 0.8711, 0.3181], ["In", 0.5651, 0.4588, 0.3086], ["O", 0.652, 0.8175, 0.5618], ["In", 0.8248, 0.0659, 0.5896], ["In", 0.8526, 0.357, 0.5465], ["O", 0.5401, 0.6326, 0.8642], ["O", 0.1075, 0.7099, 0.4792], ["O", 0.8372, 0.0331, 0.4106], ["O", 0.9107, 0.6385, 0.7962], ["In", 0.3386, 0.3155, 0.414], ["O", 0.8573, 0.6565, 0.8976], ["In", 0.6307, 0.1876, 0.6635], ["In", 0.2421, 0.8532, 0.8519], ["O", 0.9304, 0.0011, 0.535], ["O", 0.6867, 0.3858, 0.6988], ["O", 0.645, 0.2286, 0.8154], ["O", 0.0622, 0.205, 0.3238], ["O", 0.2615, 0.6164, 0.3813], ["In", 0.7844, 0.2944, 0.3378], ["O", 0.5557, 0.5387, 0.5878], ["O", 0.8115, 0.9228, 0.6542], ["O", 0.476, 0.9695, 0.5169], ["O", 0.8899, 0.7222, 0.6753], ["O", 0.4021, 0.5095, 0.4497], ["In", 0.0678, 0.7465, 0.6197], ["O", 0.6012, 0.4868, 0.7976], ["O", 0.885, 0.3068, 0.2628], ["O", 0.2333, 0.0938, 0.3831], ["In", 0.0625, 0.5634, 0.4155], ["O", 0.9559, 0.9997, 0.8841], ["In", 0.1854, 0.904, 0.4305], ["O", 0.4554, 0.9716, 0.8667], ["O", 0.9431, 0.6915, 0.2291], ["In", 0.3396, 0.0163, 0.5602], ["O", 0.7975, 0.8409, 0.7825], ["O", 0.2562, 0.7994, 0.5793], ["O", 0.4667, 0.9744, 0.2058], ["O", 0.6611, 0.6554, 0.3564], ["In", 0.5205, 0.6306, 0.5112], ["In", 0.9213, 0.903, 0.7161], ["O", 0.5175, 0.8132, 0.7653], ["O", 0.6522, 0.6179, 0.2464], ["In", 0.7116, 0.8008, 0.2929], ["In", 0.0194, 0.0459, 0.376], ["O", 0.0407, 0.2392, 0.7968], ["O", 0.7729, 0.9859, 0.252], ["In", 0.2378, 0.9507, 0.7155], ["In", 0.4403, 0.4052, 0.8677], ["In", 0.4003, 0.1128, 0.3336], ["O", 0.8102, 0.1627, 0.5171], ["In", 0.4114, 0.5432, 0.6432], ["In", 0.1727, 0.4272, 0.3184], ["O", 0.1528, 0.5906, 0.2821], ["O", 0.3607, 0.3419, 0.6867], ["In", 0.527, 0.0126, 0.7843], ["In", 0.1768, 0.6091, 0.5339], ["O", 0.1204, 0.2213, 0.4431], ["O", 0.5705, 0.814, 0.4478], ["In", 0.8899, 0.663, 0.4941], ["O", 0.2702, 0.934, 0.2837], ["In", 0.7764, 0.4684, 0.8446], ["O", 0.3038, 0.8583, 0.7735], ["O", 0.2293, 0.3588, 0.887], ["O", 0.7106, 0.6722, 0.4796], ["In", 0.8534, 0.2526, 0.7823], ["O", 0.1258, 0.9412, 0.8295], ["In", 0.5193, 0.174, 0.8897], ["In", 0.4713, 0.8384, 0.5801], ["In", 0.9119, 0.8099, 0.8408], ["O", 0.2854, 0.2604, 0.5707], ["In", 0.5021, 0.3208, 0.7422], ["O", 0.2059, 0.0034, 0.5025], ["In", 0.0714, 0.8932, 0.2551], ["O", 0.0877, 0.7388, 0.3682], ["O", 0.3548, 0.6101, 0.5602], ["O", 0.3362, 0.1811, 0.8941], ["O", 0.9571, 0.4157, 0.7272], ["In", 0.5582, 0.9978, 0.4412], ["In", 0.9519, 0.5221, 0.2553], ["O", 0.1681, 0.6553, 0.8843], ["In", 0.9266, 0.2349, 0.4446], ["O", 0.6164, 0.0038, 0.6282], ["In", 0.5914, 0.9883, 0.2654], ["O", 0.4423, 0.262, 0.2694], ["O", 0.5222, 0.3198, 0.3741], ["O", 0.3792, 0.9436, 0.3928], ["O", 0.4151, 0.7437, 0.6598], ["O", 0.201, 0.9782, 0.6322], ["O", 0.9181, 0.3872, 0.8491], ["In", 0.1563, 0.1489, 0.8518], ["In", 0.6478, 0.3591, 0.4427], ["O", 0.5966, 0.6606, 0.6929], ["O", 0.5945, 0.1263, 0.3188], ["O", 0.6149, 0.3882, 0.8997], ["O", 0.1248, 0.7209, 0.6975], ["In", 0.7456, 0.722, 0.6142], ["O", 0.0293, 0.2019, 0.6301], ["O", 0.4533, 0.2816, 0.479], ["O", 0.2193, 0.4785, 0.6836], ["In", 0.8712, 0.6866, 0.3661], ["In", 0.1339, 0.1404, 0.5154], ["In", 0.7929, 0.8882, 0.4719], ["O", 0.7068, 0.0921, 0.7324], ["In", 0.6206, 0.88, 0.6917], ["O", 0.1248, 0.0603, 0.7217], ["In", 0.5108, 0.3463, 0.5569], ["In", 0.9791, 0.1651, 0.2475], ["O", 0.4977, 0.1865, 0.6022], ["O", 0.0226, 0.5277, 0.5951], ["O", 0.7089, 0.2105, 0.4218], ["O", 0.91, 0.727, 0.5707], ["In", 0.0175, 0.3799, 0.6526], ["O", 0.1632, 0.3658, 0.2328], ["O", 0.2754, 0.5415, 0.7884], ["O", 0.3715, 0.4504, 0.3409], ["O", 0.8462, 0.5353, 0.4247], ["In", 0.1967, 0.1682, 0.6433], ["O", 0.5135, 0.8009, 0.3145], ["O", 0.9606, 0.8545, 0.4305], ["O", 0.3285, 0.279, 0.7957], ["O", 0.9813, 0.3723, 0.3758], ["In", 0.2832, 0.679, 0.7285], ["O", 0.0782, 0.0587, 0.2184], ["O", 0.7888, 0.4867, 0.315], ["In", 0.4709, 0.6542, 0.386], ["In", 0.2182, 0.3478, 0.7477], ["H", 0.3842, 0.9675, 0.2233], ["H", 0.2351, 0.345, 0.2221], ["H", 0.7422, 0.6282, 0.2342], ["H", 0.3602, 0.2449, 0.2494], ["H", 0.4889, 0.6748, 0.8789], ["H", 0.7837, 0.6416, 0.9221], ["H", 0.886, 0.0278, 0.8862], ["H", 0.0906, 0.6343, 0.9081]]}, "definitions": "The barrier for holes is the channel's valence edge less the insulator's, and that for electrons is the insulator's conduction edge less the channel's. By our own rule, the glass's valence edge passes over one filled level for every 20 anions, which in oxides usually puts it 0.2 to 0.7 eV under the highest, and with nitrogen can put it further. Its conduction edge passes over up to as many empty levels that are spread over fewer than ten atoms.", "run_times": ["r²SCAN and HSE06 on the channel in our DFT code, 2 runs (3 to 12 atoms): 8 to 30 s each on 16 vCPUs (AMD EPYC, Intel Xeon).", "melt, quench and vibrations of the glass with PET-MAD, 6 runs (115 atoms): 1,498 to 3,510 s each on 4 vCPUs (AMD EPYC, Intel Xeon).", "r²SCAN relaxation of the glass in our DFT code, 6 runs (115 atoms): 99 to 531 s each on 16 vCPUs (AMD EPYC, Intel Xeon).", "levels of the glass in our DFT code, once with HSE06 and twice with dielectric-dependent PBE0, 6 runs (115 atoms): 359 to 813 s each on 16 vCPUs (AMD EPYC, Intel Xeon).", "melt and quench of the film with PET-MAD, 16 runs (142 atoms): 1,908 to 4,315 s each on 4 vCPUs (AMD EPYC).", "relaxation of the sheet on the film with PET-MAD and D3, 16 runs (178 atoms): 395 to 1,092 s each on 4 vCPUs (AMD EPYC).", "r²SCAN+rVV10 relaxation of the stack in our DFT code, 16 runs (178 atoms): 59 to 210 s each on 16 vCPUs (AMD EPYC, Intel Xeon)."]}